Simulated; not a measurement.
{"formula": "C3H5N2NaO4S", "space_group": "P2_1/c", "property": "refractive index and optical absorption", "method": {"name": "r²SCAN+rVV10 by independent particles, moved to HSE06's gap, without excitons, local fields, phonons or spin–orbit coupling", "program": "dft", "known_error": "In our tests on 54 crystals with direct gaps over 1.2 eV, it missed the refractive index measured below the gap by 3% on average, while Abbe numbers were about a quarter too high, and absorption near the edge was often only half the measured."}, "notes": ["Local fields would lower the index and the absorption most for light polarised perpendicular to its layers. In our tests on four layered semiconductors, that index less the one within the layers was 0.2 to 0.6 too high, so a large birefringence may be half the real one, and a small one many times too small or of the wrong sign.", "The onsets share the error of HSE06's gap. In our tests on 19 crystals other than halides to which it gave over 6 eV, HSE06 missed the measured gap, mostly an edge of absorption, by 0.65 eV on average, and was usually too narrow.", "Coordinates of k are in the reciprocal axes of the conventional cell.", "The remaining notes are on the crystal's structure and ground state.", "The gap in r²SCAN+rVV10 is typically 20 to 30% too narrow, by our tests."], "values": {"refractive_index_at_long_wavelengths": 1.64, "electronic_permittivity": 2.7, "refractive_index_at_589_nm": 1.66, "refractive_index_at_589_nm_by_polarisation": {"along b": 1.6, "perpendicular to the ab plane": 1.65, "along a": 1.73}, "birefringence_at_long_wavelengths": 0.121, "birefringence_at_589_nm": 0.131, "abbe_number": 45, "onset_of_direct_absorption_at_1_per_μm_eV": 6.3, "onset_above_band_gap_eV": 0.02, "onset_of_direct_absorption_at_10_per_μm_eV": 6.41, "direct_absorption_at_589_nm_per_μm": 0, "efficiency_of_an_ideal_solar_cell_0.5_μm_thick_by_direct_absorption_percent": 0.0}, "structure": {"cell": {"a": 10.268, "b": 6.893, "c": 10.064, "beta": 116.43}, "sites": [["Na", "4e", 0.0058, 0.0168, 0.2644], ["C", "4e", 0.3527, 0.7038, 0.5949], ["C", "4e", 0.4107, 0.7156, 0.0045], ["C", "4e", 0.466, 0.6005, 0.7027], ["O", "4e", 0.0832, 0.7481, 0.9219], ["O", "4e", 0.1528, 0.5483, 0.643], ["O", "4e", 0.1584, 0.2266, 0.9183], ["O", "4e", 0.176, 0.6013, 0.1656], ["N", "4e", 0.4193, 0.125, 0.8251], ["N", "4e", 0.4498, 0.2356, 0.946], ["H", "4e", 0.1517, 0.1721, 1.0041], ["H", "4e", 0.2627, 0.2403, 0.9484], ["H", "4e", 0.3207, 0.0565, 0.7706], ["H", "4e", 0.3556, 0.6254, 0.9079], ["H", "4e", 0.4714, 0.512, 0.793], ["S", "4e", 0.178, 0.7274, 0.58]], "relaxed_in": "r²SCAN+rVV10", "starting_structure": "a measured one from the Crystallography Open Database"}, "ground_state": {"method": "r²SCAN+rVV10", "program": "dft", "energy_above_hull_meV_per_atom": 185, "magnetic_order": "none"}, "notes_on_the_results": {"notes": ["Every transition is moved up by 1.00 eV, which makes the least direct gap 6.30 eV, as in HSE06. The band gap in HSE06 is 6.27 eV, and without phonons nothing is absorbed between the two.", "The transition across r²SCAN+rVV10's least direct gap, at a point near k = (0.5, 0.4, 0), is weak: its Kane energy 2|p|²/m is 0.15 eV, as a mean over polarisations. That is summed over the 2 transitions within about 0.03 eV of the lowest. The first transition at that point whose mean Kane energy is 1 eV or more lies 0.19 eV higher.", "Some polarisation reaches 1 per μm at 6.30 eV, and at 6.44 eV all of them do, a spread of 0.14 eV. The first polarisation lies at 10° from c and the last nearly perpendicular to the bc plane, 87° apart.", "Up to 13 eV, the mean ε₂, smoothed by 0.1 eV, has peaks of 4.7 at 7.2 eV, 0.87 at 8.2 eV and 2.4 at 11.1 eV.", "The remaining notes are on the crystal's structure and ground state.", "Its volume ends 5% smaller than in the measured structure from which it began. The calculation leaves out thermal and zero-point expansion."]}, "run_times": {"this_property": ["HSE06 single point with band energies (64 atoms, 12 k-points, bands at 10 k-points): 53 s on 16 vCPUs (AMD EPYC).", "r²SCAN+rVV10 single point with independent-particle optics (64 atoms, 32 k-points, 16-point k-mesh for the optics, 287 bands, k·p interpolation between the k-points): 46 s on 16 vCPUs (AMD EPYC).", "r²SCAN+rVV10 single point with independent-particle optics (64 atoms, 32 k-points, 1 k-point for the optics, 104 empty bands): 34 s on 16 vCPUs (AMD EPYC).", "Together these used 35 vCPU-minutes."]}}